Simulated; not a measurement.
{"formula": "CaGaSb", "space_group": "Cmcm", "property": "optical response and colour of a metal", "method": {"name": "r²SCAN+rVV10", "program": "dft", "known_error": "In our tests on 21 metals, its reflectance near 633 nm missed the measured one by 4 percentage points in the median, but by 19 to 28 in copper, TiN and AuAl₂, and in an earlier test by 38 in VN."}, "notes": ["The spectrum is that of independent particles, without local fields or spin–orbit coupling. The free electrons' damping isn't calculated, but taken as 0.1 eV. The transitions between bands are smeared by 0.1 eV, and their lifetimes, which would smooth peaks and dips, are left out.", "A reflectance is a flat surface's at normal incidence, and the colour is that of its mirror reflection in daylight. They and ε are means over polarisations. The film is free-standing and has that mean ε, and the sunlight is AM1.5G. The sphere is far smaller than the wavelength, and a value for a range is a mean over photon energy."], "caution": "Some of these results are doubtful; see the notes after them.", "structure": {"cell": {"a": 4.217, "b": 16.481, "c": 4.688}, "sites": [["Ca", "4c", 0, 0.1652, 0.25], ["Ga", "4c", 0, 0.9678, 0.25], ["Sb", "4c", 0, 0.3596, 0.25]], "relaxed_in": "r²SCAN+rVV10", "starting_structure": "a calculated one from the Alexandria database"}, "values": {"unscreened_plasma_energy_of_free_electrons_eV": null, "polarisation_of_plasmon_and_onset": "none, as they are those of the mean ε", "lowest_plasmon_eV": null, "interband_onset_eV": null, "reflectance_percent": {"450 nm": 52, "550 nm": 46, "633 nm": 41, "650 nm": 40}, "permittivity_at_633_nm": {"ε1": 19, "ε2": 7.4}, "interband_ε2": {"0.5 eV": 5.4, "0.75 eV": 3.4, "1 eV": 3.5, "1.25 eV": 3.9, "1.5 eV": 4.5, "2 eV": 7.8, "3 eV": 19, "5 eV": 8.2}, "colour_CIELAB": {"L*": 73, "a*": -3, "b*": -6, "C*": 7}, "sunlight_absorbed_by_an_opaque_piece_percent": 59, "daylight_through_a_10_nm_film_percent": 25, "width_of_hyperbolic_range_eV": 0.0, "absorption_of_a_small_sphere_in_water_um2_per_um3": {"400 to 700 nm": 7.4, "700 to 1350 nm": 2.1}, "mean_interband_ε2_from_800_to_2500_nm": 3.9}, "ground_state": {"method": "r²SCAN+rVV10", "program": "dft", "energy_above_hull_meV_per_atom": 0, "magnetic_order": "none"}, "notes_on_the_results": {"notes": ["In this method it is a semimetal, whose few free carriers depend on how the Fermi level is smeared. Their plasma energy comes out about 1.3 eV (0.8 along a, 1.0 along b and 1.9 along c), which is too rough to count as a value, and the plasmon gets none either.", "Up to 8 eV, the mean ε₂ of the transitions between bands has a local peak of 24 at 2.6 eV. It is already over 1 at 0.3 eV, the lowest energy that is looked at, so no onset is given.", "At 633 nm, by axis, ε is 25 + 8.0i along a, 20 + 7.1i along b and 12 + 7.0i along c. Depending on the polarisation, it reflects 46% along a, 42% along b and 34% along c, a contrast of 11 points by the unrounded values.", "The absorption of a small sphere of it in water has no strong, clear peak between 0.5 and 5 eV, but rises to 63 μm² per μm³ by 5 eV. The sphere's plasmon needs ε₁ near −3.5 and a small ε₂.", "From 3.53 eV to 4.35 eV, ε₁ is negative for one polarisation and positive for another, and that is the widest of several such stretches. But to count as hyperbolic it has to be larger in size than ε₂ in both, and no such range is 0.05 eV wide. Within that stretch it comes nearest at 3.92 eV, where ε is −4.2 + 11i along a, 0.33 + 13i along b and 1.8 + 10i along c."]}, "run_times": {"this_property": ["r²SCAN+rVV10 single point with independent-particle optics (6 atoms, 400 k-points, 55 empty bands): 16 min on 4 vCPUs (AMD EPYC)."]}}